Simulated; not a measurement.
{"formula": "BaSb2F12", "space_group": "P-1", "property": "spin–orbit splittings at the band edges", "method": {"name": "r²SCAN with spin–orbit coupling", "program": "dft", "known_error": "In our tests on 11 semiconductors with no atom heavier than tellurium, r²SCAN's split-off energies were typically 5% under the measured ones (in Carrier and Wei, arXiv:cond-mat/0403409), while its gaps are usually too narrow, and its spin splittings have had only one test against measurement (Sakano et al., arXiv:1205.3005)."}, "notes": ["The bands, and so the gap, were made self-consistent with spin–orbit coupling, with no atom moved.", "The crystal has an inversion, which with time reversal keeps every level twofold, so no band's spins are split.", "The remaining notes are on the crystal's structure and ground state.", "The gap of a halide in r²SCAN+rVV10 is typically 25 to 35% too narrow, by our tests."], "structure": {"cell": {"a": 4.916, "b": 4.924, "c": 8.863, "alpha": 101.95, "beta": 91.98, "gamma": 96.94}, "sites": [["Ba", "1a", 0, 0, 0], ["Sb", "2i", 0.4023, 0.3105, 0.7181], ["F", "2i", 0.1254, 0.4638, 0.8501], ["F", "2i", 0.1724, 0.9657, 0.7027], ["F", "2i", 0.2405, 0.4017, 0.547], ["F", "2i", 0.3116, 0.8524, 0.3812], ["F", "2i", 0.3781, 0.336, 0.2176], ["F", "2i", 0.4593, 0.7797, 0.092]], "relaxed_in": "r²SCAN+rVV10", "starting_structure": "a calculated one from the Materials Project"}, "values": {"r²SCAN_gap_without_the_coupling_eV": 5.91, "r²SCAN_gap_with_the_coupling_eV": 5.92, "valence_top_at": "Γ", "conduction_bottom_at": "Γ", "valence_spin_splitting_meV": 0, "valence_spin_splitting_coefficient_α_eV_Å": 0, "conduction_spin_splitting_meV": 0, "conduction_spin_splitting_coefficient_α_eV_Å": 0}, "ground_state": {"method": "r²SCAN+rVV10", "program": "dft", "energy_above_hull_meV_per_atom": 0, "magnetic_order": "none"}, "notes_on_the_results": {"notes": ["Without the coupling, neither edge is a threefold level that lies clear of the other bands, so no split-off energy is given.", "The remaining notes are on the crystal's structure and ground state.", "The crystal's relaxation began in space group P1 with 15 atoms in the primitive cell, and ended within 0.03 Å of the higher symmetry of space group P-1."]}, "run_times": {"this_property": ["r²SCAN single point, 2 runs (15 atoms): 7 s (48 k-points) and 29 s (192 k-points) on 4 vCPUs.", "r²SCAN single point with band energies (15 atoms, 48 k-points, bands at 184 k-points): 7 s on 16 vCPUs (AMD EPYC).", "r²SCAN single point with band energies (15 atoms, 48 k-points, bands at 37 k-points): 16 s on 4 vCPUs (Intel Xeon 6975P-C).", "r²SCAN+SOC single point with band energies (15 atoms, 48 k-points, with a search for the band edges): 5.7 min on 16 vCPUs (Intel Xeon).", "Together these used 96 vCPU-minutes."]}}